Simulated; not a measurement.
{"formula": "AgGaSe2", "space_group": "I-42d", "property": "an insulator's band gap by Slater's half-occupation idea, a semilocal stand-in for GW", "method": {"name": "the DFT-1/2 method, starting from the crystal as relaxed in r²SCAN", "program": "VASP 6.6.1; Quantum ESPRESSO 7.5 for the free atoms' tabulated potentials", "run_in": "PBEsol-1/2", "in_general": "Ferreira, Marques and Teles's method (2008) adds to PBEsol the change in an atom's potential on losing half an electron, cut off to give the widest gap. It is self-consistent, without spin–orbit coupling. Against Tran and Blaha's measured gaps (2017), ours average 0.3 eV too wide for 32 semiconductors (at worst 1.0), and too narrow for five wide-gap oxides (0.5), seven wide-gap halides (1.0), and copper(I) oxide and halides (0.9). Quantum ESPRESSO's atomic code gives that change in the potential, and VASP the levels. Our own scripts trim the change, add it to the PAW data, choose the shells and radii, and find the band edges.", "caveats": ["Its base functional and its rule for d shells were kept here partly because the alternatives overshot measured gaps further, and this crystal may have been among those compared."]}, "values": {"band_gap_in_PBEsol-1/2_in_eV": 1.59, "excess_of_the_least_direct_gap_over_the_band_gap_in_PBEsol-1/2_in_eV": 0}, "structure": {"cell": {"a": 6.016, "c": 10.995}, "sites": [["Ag", "4a", 0, 0, 0], ["Ga", "4b", 0, 0, 0.5], ["Se", "8d", 0.2823, 0.25, 0.125]], "relaxed_in": "r²SCAN", "starting_structure": "a measured one from the Crystallography Open Database"}, "notes_on_the_results": {"notes": ["Band gap in PBEsol-1/2, by VASP, on the structure that r²SCAN gave: 1.59 eV, direct, at Γ.", "In plain PBEsol, the valence top's projection on the atoms' orbitals is 62% Se p and 33% Ag d. Half an electron was taken from each of Se 4p and Ag 4d.", "The radii were scanned on a coarser k-mesh, where plain PBEsol gives a gap of 0.26 eV. With Se 4p's potential cut off at 1.66, 1.94 and 2.27 Å, the gap is 1.44, 1.59 and 1.44 eV, against 0.59 without it, so 1.94 Å was taken. With Ag 4d's potential cut off at 1.04, 1.22 and 1.43 Å, the gap is 1.54, 1.59 and 1.54 eV, against 0.95 without it, so 1.22 Å was taken.", "With the correction, the projection is 63% Se p and 33% Ag d at the valence top, and 43% Ga s, 32% Se s and 15% Se p at the conduction bottom.", "Band gap in r²SCAN itself, by our DFT code in the ground state: 0.84 eV, direct, at Γ."]}, "run_times": {"this_calculation": ["VASP, PBEsol-1/2 ground state and band-edge search, with the coarser runs that choose the correction (8 atoms, 5×5×5 k-mesh): 4.0 min on 16 vCPUs (Intel Xeon)."]}}